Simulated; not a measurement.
{"formula": "Cu7Ag2", "space_group": "I4/mmm", "property": "electric field gradients and quadrupole couplings", "method": {"name": "r²SCAN", "program": "dft", "known_error": "In our tests on 74 crystals, 83 quadrupole couplings of various elements lay typically 10% from the measured ones, and within 25% four times in five, though small ones can be far off."}, "caution": "Some of these results are doubtful; see the notes after them.", "structure": {"cell": {"a": 2.766, "c": 30.073}, "sites": [["Cu", "2a", 0, 0, 0], ["Cu", "4e", 0, 0, 0.1005], ["Cu", "4e", 0, 0, 0.3491], ["Cu", "4e", 0, 0, 0.4497], ["Ag", "4e", 0, 0, 0.2134]], "relaxed_in": "r²SCAN", "starting_structure": "a calculated one from the Open Quantum Materials Database"}, "values": {"sites": null}, "ground_state": {"method": "r²SCAN", "program": "dft", "energy_above_hull_meV_per_atom": 55, "magnetic_order": "none"}, "notes_on_the_results": {"notes": ["The gradients are for atoms at rest. Vzz is the tensor's principal value of largest size, in 10²¹ V/m², and η its asymmetry. C_Q is the size of eQVzz/h, for ⁶³Cu, which has spin 3/2 and Q = −220 mb (Stone, IAEA, INDC(NDS)-0833, 2021). A site's number counts its element's sites in the structure's order. None is given as a value, since a gradient at Cu didn't settle.", "At Cu1, Vzz = +0.045 along c and η = 0, so ⁶³Cu has C_Q = 0.240 MHz and its NQR line at 0.120 MHz.", "At Cu2, Vzz = +0.25 along c and η = 0, so ⁶³Cu has C_Q = 1.35 MHz and its NQR line at 0.677 MHz. A coarser mesh of k-points changes it by 9%.", "The gradient at Cu3 didn't settle, since its Vzz of about −0.12 changes by 0.10 on a coarser mesh of k-points.", "The gradient at Cu4 didn't settle, since its Vzz of about +0.04 changes by 0.06 on a coarser mesh of k-points.", "By Löwdin's projections, Cu1's d orbitals hold 9.81 electrons, and dxy + dx²−y² − (dxz + dyz)/2 − dz² is 0.00, with z along the axis of Vzz; Cu2's d orbitals hold 9.81 electrons, and dxy + dx²−y² − (dxz + dyz)/2 − dz² is 0.00, with z along the axis of Vzz. These counts move charge from anions to cations, so they compare only between sites with like neighbours, and to about 0.03 electron. A positive imbalance makes Vzz more positive, but uneven p orbitals, which aren't counted, often outweigh it.", "Vzz at other sites: Ag +0.42.", "At another element's site that isn't called unsure, a coarser mesh of k-points may change the gradient by up to a quarter, or by 0.04 × 10²¹ V/m² where it is small."]}, "run_times": {"this_property": ["r²SCAN single point with electric field gradients, 2 runs (9 atoms): 19 s (2,048 k-points) and 36 s (3,872 k-points) on 16 vCPUs (AMD EPYC).", "r²SCAN single point (9 atoms, 784 k-points): 42 s on 4 vCPUs (AMD EPYC).", "Together these used 17 vCPU-minutes."]}}